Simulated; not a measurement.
{"formula": "Te2Se", "space_group": "R3m", "property": "Pockels effect", "method": {"name": "r²SCAN perturbation theory for χ⁽²⁾, the Raman tensors and the Born charges, and r²SCAN+rVV10 finite displacements for the vibrations at Γ, in a clamped cell at 0 K and at low optical frequency", "program": "The DFT code, with our own scripts for combining those by Veithen, Gonze and Ghosez's formula", "known_error": "In our tests on three crystals whose gaps in r²SCAN are under 1.5 eV, CdSe's r was 0.9 times the measured one, GaAs's 1.4 times, and CuCl's had the wrong sign."}, "notes": ["r is in Voigt's notation, with x along a and z along c. Symmetry gives the entries that aren't listed, and all change sign in the inverted crystal.", "Each largest value is over all polarisations of the light and directions of the field. The field's sense, which isn't given, is the one that makes r positive, and its parts' signs follow that.", "A field E changes the refractive index n by −n³rE/2.", "If spin–orbit coupling, which this response leaves out, makes the real gap narrower than r²SCAN's is without it, the electrons' response is probably larger, and if it closes or inverts the gap these values don't hold.", "The remaining notes are on the crystal's structure and ground state.", "Without spin–orbit coupling, a narrow gap in r²SCAN+rVV10 of a compound of Sb, Te, Hg or Tl can be too wide as well as too narrow.", "With spin–orbit coupling a gap in r²SCAN+rVV10 is usually too narrow, so it needn't be nearer the real one than the gap without."], "values": {"largest_r_pm_per_V": 10.5, "largest_n3r_pm_per_V": 1423, "largest_n3r_over_the_permittivity_along_the_field_pm_per_V": 33.9, "of_the_largest_r": {"light_polarised": "at θ = 74° from z and φ = 30° from x", "field": "at θ = 82° from z and φ = −150° from x", "electrons_part_pm_per_V": -0.02, "ions_part_pm_per_V": 10.6, "clamped_permittivity_along_the_field": 125.0, "vibrations_that_give_most": [{"frequency_cm-1": 77, "part_pm_per_V": 10.8, "kinetic_energy": "65% on Te and 35% on Se"}]}, "of_the_largest_n3r": {"light_polarised": "at θ = 84° from z and φ = 30° from x", "field": "at θ = 85° from z and φ = −150° from x", "refractive_index": 5.176, "r_pm_per_V": 10.3, "electrons_part_pm_per_V": 0.17, "ions_part_pm_per_V": 10.1, "vibrations_that_give_most": [{"frequency_cm-1": 77, "part_pm_per_V": 10.3, "kinetic_energy": "65% on Te and 35% on Se"}]}, "of_the_largest_n3r_over_the_permittivity": {"light_polarised": "along c", "field": "along c", "refractive_index": 3.616, "r_pm_per_V": 9.76, "electrons_part_pm_per_V": 6.25, "ions_part_pm_per_V": 3.51, "clamped_permittivity_along_the_field": 13.6, "vibrations_that_give_most": [{"frequency_cm-1": 135, "part_pm_per_V": 2.94, "kinetic_energy": "54% on Se and 46% on Te"}, {"frequency_cm-1": 203, "part_pm_per_V": 0.57, "kinetic_energy": "78% on Te and 22% on Se"}]}, "r_pm_per_V": {"r22": -9.79, "r33": -9.76, "r51": 2.61, "r13": -0.86}, "electrons_parts_pm_per_V": {"r22": -0.29, "r33": -6.25, "r51": -0.78, "r13": -0.38}, "ions_parts_pm_per_V": {"r22": -9.5, "r33": -3.51, "r51": 3.39, "r13": -0.48}, "refractive_indices_for_light_polarised": {"across c": 5.204, "along c": 3.616}}, "structure": {"cell": {"a": 4.064, "c": 19.471}, "sites": [["Te", "3a", 0, 0, 0], ["Te", "3a", 0, 0, 0.237], ["Se", "3a", 0, 0, 0.4878]], "relaxed_in": "r²SCAN+rVV10", "starting_structure": "a calculated one from the Open Quantum Materials Database"}, "ground_state": {"method": "r²SCAN+rVV10", "program": "dft", "energy_above_hull_meV_per_atom": 61, "magnetic_order": "none"}, "notes_on_the_results": {"notes": ["The electrons' response keeps r²SCAN's own gap, which is about 0.6 eV on its k-mesh, though a mesh can miss the band edges. The cell is clamped, as above its acoustic resonances, so the part that a piezoelectric strain adds is left out.", "The remaining notes are on the crystal's structure and ground state.", "The crystal lies 61 meV per atom above another structure of this formula, one from our own calculations in space group C2, whose strongest bonds, judged by their lengths, form chains."]}, "run_times": {"this_property": ["r²SCAN DFPT Raman tensors and χ⁽²⁾ with their ground state (3 atoms, 6×6×6 k-mesh, 13×13×13 k-mesh for the density and further k-points of its own for the field's response): 2.5 min on 16 vCPUs (AMD EPYC).", "r²SCAN+rVV10 finite-difference Γ-point phonons with their ground state (3 atoms, 256 k-points): 14 s on 16 vCPUs (AMD EPYC).", "r²SCAN DFPT permittivity and Born charges with their ground state (3 atoms, 256 k-points, 2,048-point k-mesh for the density and further k-points of its own for the field's response): 2.5 min on 4 vCPUs (AMD EPYC).", "Together these used 53 vCPU-minutes."]}}